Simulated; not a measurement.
{"material": "amorphous B₀.₉Hf₀.₁O₀.₉₄N₀.₄ on 4H-SiC", "family": "amorphous insulators on GaN and silicon carbide", "design": {"channel": "4H-SiC", "host": "B", "guest": "Hf", "share": 0.1, "nitrogen": 0.3}, "what": "one periodic stack of amorphous B₀.₉Hf₀.₁O₀.₉₄N₀.₄ and 4H-SiC(0001), with two interfaces", "formula": "Hf5B49C120H24N25O58Si120", "method": "Quenched from the melt with the learned potential PET-MAD, and partly relaxed in r²SCAN with the channel's inner planes held. The barriers use this stack's line-up, HSE06 edges for the channel, and dielectric-dependent PBE0 edges for the vibrating glass. The channel is two mirrored halves, whose backs are capped with hydrogen and face each other across a gap.", "check_against_measurements": {"summary": "Barriers for holes were compared with 18 photoemission values from three groups, mostly of simple oxides on GaN. A change of insulator within one group's values was 0.63 eV off, against 1.03 eV for predicting no change, but among the metal oxides alone it was hardly better than predicting no change. Barriers for electrons failed the same check (1.6 eV off, no better than no change), and oxynitrides, the interface's own dipole and the other properties are unchecked.", "properties": {"barrier for holes": {"bar": "missed, with an error in a change of 0.63 eV, where 0.5 was allowed and predicting no change gives 1.03", "least_change_taken_as_resolved": "0.65 eV"}}, "failed": {"barrier for electrons": "an error in a change of 1.63 eV, against a bar of 0.50 and 1.60 for predicting no change"}}, "known_limit": "Against 12 measured cases on GaN and SiC, ten of this method's conduction edges were within about 0.8 eV, as often high as low. MgO's was about 3 eV too low, and that of an oxide of Al and Ti 1.5 eV too high. So a change in the barrier for electrons between insulators was no better than predicting none.", "caveats": ["By our own rule, a cell is partly crystallised if its cations' strongest Bragg peak is over half a perfect crystal's. Glassy ones have 0.15 to 0.4 of it, and some lie between.", "The hybrid's gaps of these glasses can miss those of real films by about 2 eV either way. Silica's is 9.9 eV against a measured 8.9 (Afanas'ev and Stesmans, 2000), and MgO's barriers on GaN are 2.3 eV for holes and 0.1 for electrons, against a measured 1.2 and 2.8 (Supardan and colleagues, 2019)."], "quench_ps": 13.8, "partly_crystallised": false, "strongest_bragg_peak_of_the_cations": 0.17, "barriers_ev": {"electrons": 2.414, "holes": 1.709}, "r2scan_gap_at_one_k_point_ev": 1.101, "largest_force_left_ev_angstrom": 0.048, "structure_from_learned_potential": {"lattice_angstrom": [[9.228, 5.328, 0.0], [-9.228, 5.328, 0.0], [0.0, 0.0, 45.984]], "sites_fractional": [["Si", 0.991, 0.4954, 0.5939], ["Si", 0.1649, 0.8356, 0.5941], ["Si", 0.9996, 0.999, 0.595], ["Si", 0.1647, 0.3321, 0.5948], ["Si", 0.3164, 0.6579, 0.5996], ["Si", 0.3225, 0.1629, 0.596], ["Si", 0.4898, 0.5023, 0.5969], ["Si", 0.6618, 0.8221, 0.5956], ["Si", 0.4916, 0.9983, 0.5957], ["Si", 0.668, 0.3351, 0.5951], ["Si", 0.8338, 0.6694, 0.5938], ["Si", 0.8273, 0.1608, 0.5981], ["C", 0.1607, 0.6643, 0.5827], ["C", 0.3299, 0.0016, 0.5811], ["C", 0.1623, 0.1664, 0.581], ["C", 0.3257, 0.501, 0.582], ["C", 0.4919, 0.8267, 0.5857], ["C", 0.4942, 0.3322, 0.5851], ["C", 0.6605, 0.659, 0.5812], ["C", 0.8277, 0.9938, 0.5833], ["C", 0.6618, 0.1635, 0.5831], ["C", 0.8297, 0.5, 0.5805], ["C", 0.0003, 0.8347, 0.5807], ["C", 0.9946, 0.3283, 0.5831], ["Si", 0.1663, 0.6661, 0.5412], ["Si", 0.3328, 0.001, 0.5406], ["Si", 0.166, 0.1666, 0.5406], ["Si", 0.3322, 0.5012, 0.5412], ["Si", 0.4979, 0.8312, 0.5422], ["Si", 0.4989, 0.3334, 0.542], ["Si", 0.6652, 0.6649, 0.5408], ["Si", 0.8322, 0.9989, 0.5417], ["Si", 0.666, 0.1659, 0.5416], ["Si", 0.8328, 0.5002, 0.5403], ["Si", 0.0004, 0.8339, 0.5404], ["Si", 0.9989, 0.3319, 0.5415], ["C", 0.1667, 0.5, 0.5276], ["C", 0.3333, 0.8333, 0.5276], ["C", 0.1667, 1.0, 0.5276], ["C", 0.3333, 0.3333, 0.5276], ["C", 0.5, 0.6667, 0.5276], ["C", 0.5, 0.1667, 0.5276], ["C", 0.6667, 0.5, 0.5276], ["C", 0.8333, 0.8333, 0.5276], ["C", 0.6667, 1.0, 0.5276], ["C", 0.8333, 0.3333, 0.5276], ["C", 0.0, 0.6667, 0.5276], ["C", 0.0, 0.1667, 0.5276], ["Si", 0.1667, 0.5, 0.4864], ["Si", 0.3333, 0.8333, 0.4864], ["Si", 0.1667, 1.0, 0.4864], ["Si", 0.3333, 0.3333, 0.4864], ["Si", 0.5, 0.6667, 0.4864], ["Si", 0.5, 0.1667, 0.4864], ["Si", 0.6667, 0.5, 0.4864], ["Si", 0.8333, 0.8333, 0.4864], ["Si", 0.6667, 1.0, 0.4864], ["Si", 0.8333, 0.3333, 0.4864], ["Si", 0.0, 0.6667, 0.4864], ["Si", 0.0, 0.1667, 0.4864], ["C", 0.1667, 0.6667, 0.4727], ["C", 0.3333, 0.0, 0.4727], ["C", 0.1667, 0.1667, 0.4727], ["C", 0.3333, 0.5, 0.4727], ["C", 0.5, 0.8333, 0.4727], ["C", 0.5, 0.3333, 0.4727], ["C", 0.6667, 0.6667, 0.4727], ["C", 0.8333, 0.0, 0.4727], ["C", 0.6667, 0.1667, 0.4727], ["C", 0.8333, 0.5, 0.4727], ["C", 0.0, 0.8333, 0.4727], ["C", 0.0, 0.3333, 0.4727], ["Si", 0.1667, 0.6667, 0.4317], ["Si", 0.3333, 0.0, 0.4317], ["Si", 0.1667, 0.1667, 0.4317], ["Si", 0.3333, 0.5, 0.4317], ["Si", 0.5, 0.8333, 0.4317], ["Si", 0.5, 0.3333, 0.4317], ["Si", 0.6667, 0.6667, 0.4317], ["Si", 0.8333, 0.0, 0.4317], ["Si", 0.6667, 0.1667, 0.4317], ["Si", 0.8333, 0.5, 0.4317], ["Si", 0.0, 0.8333, 0.4317], ["Si", 0.0, 0.3333, 0.4317], ["C", 1.0, 0.5, 0.4181], ["C", 0.1667, 0.8333, 0.4181], ["C", 0.0, 0.0, 0.4181], ["C", 0.1667, 0.3333, 0.4181], ["C", 0.3333, 0.6667, 0.4181], ["C", 0.3333, 0.1667, 0.4181], ["C", 0.5, 0.5, 0.4181], ["C", 0.6667, 0.8333, 0.4181], ["C", 0.5, 1.0, 0.4181], ["C", 0.6667, 0.3333, 0.4181], ["C", 0.8333, 0.6667, 0.4181], ["C", 0.8333, 0.1667, 0.4181], ["Si", 1.0, 0.5, 0.3769], ["Si", 0.1667, 0.8333, 0.3769], ["Si", 0.0, 0.0, 0.3769], ["Si", 0.1667, 0.3333, 0.3769], ["Si", 0.3333, 0.6667, 0.3769], ["Si", 0.3333, 0.1667, 0.3769], ["Si", 0.5, 0.5, 0.3769], ["Si", 0.6667, 0.8333, 0.3769], ["Si", 0.5, 1.0, 0.3769], ["Si", 0.6667, 0.3333, 0.3769], ["Si", 0.8333, 0.6667, 0.3769], ["Si", 0.8333, 0.1667, 0.3769], ["C", 0.1667, 0.6667, 0.3632], ["C", 0.3333, 0.0, 0.3632], ["C", 0.1667, 0.1667, 0.3632], ["C", 0.3333, 0.5, 0.3632], ["C", 0.5, 0.8333, 0.3632], ["C", 0.5, 0.3333, 0.3632], ["C", 0.6667, 0.6667, 0.3632], ["C", 0.8333, 0.0, 0.3632], ["C", 0.6667, 0.1667, 0.3632], ["C", 0.8333, 0.5, 0.3632], ["C", 0.0, 0.8333, 0.3632], ["C", 0.0, 0.3333, 0.3632], ["H", 0.1667, 0.6667, 0.3399], ["H", 0.3333, 0.0, 0.3399], ["H", 0.1667, 0.1667, 0.3399], ["H", 0.3333, 0.5, 0.3399], ["H", 0.5, 0.8333, 0.3399], ["H", 0.5, 0.3333, 0.3399], ["H", 0.6667, 0.6667, 0.3399], ["H", 0.8333, 0.0, 0.3399], ["H", 0.6667, 0.1667, 0.3399], ["H", 0.8333, 0.5, 0.3399], ["H", 0.0, 0.8333, 0.3399], ["H", 0.0, 0.3333, 0.3399], ["Si", 0.0045, 0.5064, 0.007], ["Si", 0.177, 0.8483, 0.9972], ["Si", 0.0055, 0.0152, 0.9995], ["Si", 0.1734, 0.3373, 0.9971], ["Si", 0.3381, 0.6667, 0.9976], ["Si", 0.3396, 0.1694, 0.0011], ["Si", 0.5017, 0.4949, 0.0004], ["Si", 0.6698, 0.8309, 0.0007], ["Si", 0.5095, 0.004, 0.9999], ["Si", 0.6676, 0.3341, 0.0021], ["Si", 0.8318, 0.67, 0.9999], ["Si", 0.829, 0.1769, 0.9984], ["C", 0.1723, 0.6753, 0.0113], ["C", 0.3398, 0.0027, 0.0135], ["C", 0.1726, 0.173, 0.0139], ["C", 0.336, 0.5011, 0.0124], ["C", 0.5022, 0.833, 0.0127], ["C", 0.5025, 0.3333, 0.0156], ["C", 0.6661, 0.6648, 0.0149], ["C", 0.8336, 0.0074, 0.0123], ["C", 0.6674, 0.1702, 0.0153], ["C", 0.837, 0.5056, 0.0144], ["C", 0.0028, 0.8402, 0.0107], ["C", 0.0033, 0.3371, 0.0123], ["Si", 0.1685, 0.6693, 0.0546], ["Si", 0.3345, 0.0005, 0.0545], ["Si", 0.168, 0.1683, 0.0546], ["Si", 0.3341, 0.4998, 0.054], ["Si", 0.5003, 0.8327, 0.0542], ["Si", 0.5, 0.3329, 0.0556], ["Si", 0.6661, 0.666, 0.0552], ["Si", 0.8331, 0.0017, 0.0541], ["Si", 0.6661, 0.1667, 0.0554], ["Si", 0.8335, 0.5011, 0.0558], ["Si", 0.0006, 0.8351, 0.0537], ["Si", 0.0004, 0.3328, 0.0548], ["C", 0.1667, 0.5, 0.0683], ["C", 0.3333, 0.8333, 0.0683], ["C", 0.1667, 1.0, 0.0683], ["C", 0.3333, 0.3333, 0.0683], ["C", 0.5, 0.6667, 0.0683], ["C", 0.5, 0.1667, 0.0683], ["C", 0.6667, 0.5, 0.0683], ["C", 0.8333, 0.8333, 0.0683], ["C", 0.6667, 1.0, 0.0683], ["C", 0.8333, 0.3333, 0.0683], ["C", 0.0, 0.6667, 0.0683], ["C", 0.0, 0.1667, 0.0683], ["Si", 0.1667, 0.5, 0.1095], ["Si", 0.3333, 0.8333, 0.1095], ["Si", 0.1667, 1.0, 0.1095], ["Si", 0.3333, 0.3333, 0.1095], ["Si", 0.5, 0.6667, 0.1095], ["Si", 0.5, 0.1667, 0.1095], ["Si", 0.6667, 0.5, 0.1095], ["Si", 0.8333, 0.8333, 0.1095], ["Si", 0.6667, 1.0, 0.1095], ["Si", 0.8333, 0.3333, 0.1095], ["Si", 0.0, 0.6667, 0.1095], ["Si", 0.0, 0.1667, 0.1095], ["C", 0.1667, 0.6667, 0.1232], ["C", 0.3333, 0.0, 0.1232], ["C", 0.1667, 0.1667, 0.1232], ["C", 0.3333, 0.5, 0.1232], ["C", 0.5, 0.8333, 0.1232], ["C", 0.5, 0.3333, 0.1232], ["C", 0.6667, 0.6667, 0.1232], ["C", 0.8333, 0.0, 0.1232], ["C", 0.6667, 0.1667, 0.1232], ["C", 0.8333, 0.5, 0.1232], ["C", 0.0, 0.8333, 0.1232], ["C", 0.0, 0.3333, 0.1232], ["Si", 0.1667, 0.6667, 0.1643], ["Si", 0.3333, 0.0, 0.1643], ["Si", 0.1667, 0.1667, 0.1643], ["Si", 0.3333, 0.5, 0.1643], ["Si", 0.5, 0.8333, 0.1643], ["Si", 0.5, 0.3333, 0.1643], ["Si", 0.6667, 0.6667, 0.1643], ["Si", 0.8333, 0.0, 0.1643], ["Si", 0.6667, 0.1667, 0.1643], ["Si", 0.8333, 0.5, 0.1643], ["Si", 0.0, 0.8333, 0.1643], ["Si", 0.0, 0.3333, 0.1643], ["C", 1.0, 0.5, 0.1778], ["C", 0.1667, 0.8333, 0.1778], ["C", 0.0, 0.0, 0.1778], ["C", 0.1667, 0.3333, 0.1778], ["C", 0.3333, 0.6667, 0.1778], ["C", 0.3333, 0.1667, 0.1778], ["C", 0.5, 0.5, 0.1778], ["C", 0.6667, 0.8333, 0.1778], ["C", 0.5, 1.0, 0.1778], ["C", 0.6667, 0.3333, 0.1778], ["C", 0.8333, 0.6667, 0.1778], ["C", 0.8333, 0.1667, 0.1778], ["Si", 1.0, 0.5, 0.219], ["Si", 0.1667, 0.8333, 0.219], ["Si", 0.0, 0.0, 0.219], ["Si", 0.1667, 0.3333, 0.219], ["Si", 0.3333, 0.6667, 0.219], ["Si", 0.3333, 0.1667, 0.219], ["Si", 0.5, 0.5, 0.219], ["Si", 0.6667, 0.8333, 0.219], ["Si", 0.5, 1.0, 0.219], ["Si", 0.6667, 0.3333, 0.219], ["Si", 0.8333, 0.6667, 0.219], ["Si", 0.8333, 0.1667, 0.219], ["C", 0.1667, 0.6667, 0.2327], ["C", 0.3333, 0.0, 0.2327], ["C", 0.1667, 0.1667, 0.2327], ["C", 0.3333, 0.5, 0.2327], ["C", 0.5, 0.8333, 0.2327], ["C", 0.5, 0.3333, 0.2327], ["C", 0.6667, 0.6667, 0.2327], ["C", 0.8333, 0.0, 0.2327], ["C", 0.6667, 0.1667, 0.2327], ["C", 0.8333, 0.5, 0.2327], ["C", 0.0, 0.8333, 0.2327], ["C", 0.0, 0.3333, 0.2327], ["H", 0.1667, 0.6667, 0.256], ["H", 0.3333, 0.0, 0.256], ["H", 0.1667, 0.1667, 0.256], ["H", 0.3333, 0.5, 0.256], ["H", 0.5, 0.8333, 0.256], ["H", 0.5, 0.3333, 0.256], ["H", 0.6667, 0.6667, 0.256], ["H", 0.8333, 0.0, 0.256], ["H", 0.6667, 0.1667, 0.256], ["H", 0.8333, 0.5, 0.256], ["H", 0.0, 0.8333, 0.256], ["H", 0.0, 0.3333, 0.256], ["Hf", 0.5565, 0.9807, 0.7967], ["N", 0.1658, 0.3282, 0.9599], ["O", 0.6434, 0.6572, 0.7369], ["B", 0.3129, 0.0365, 0.9475], ["O", 0.4596, 0.1386, 0.7011], ["N", 0.4978, 0.7352, 0.6683], ["O", 0.0518, 0.6405, 0.9409], ["B", 0.9381, 0.645, 0.6784], ["N", 0.6848, 0.0272, 0.9211], ["B", 0.1486, 0.6349, 0.7005], ["O", 0.4336, 0.0744, 0.8016], ["B", 0.7566, 0.7584, 0.9499], ["B", 0.118, 0.7905, 0.938], ["O", 0.869, 0.4069, 0.9274], ["O", 0.633, 0.8672, 0.7325], ["N", 0.5356, 0.9577, 0.6986], ["B", 0.0669, 0.1577, 0.7418], ["N", 0.7798, 0.0318, 0.7845], ["O", 0.1215, 0.3927, 0.9002], ["B", 0.9444, 0.4012, 0.7849], ["N", 0.0182, 0.005, 0.6322], ["B", 0.9619, 0.5537, 0.7435], ["B", 0.1058, 0.5894, 0.6467], ["O", 0.1114, 0.895, 0.7811], ["O", 0.6674, 0.7804, 0.6303], ["O", 0.3886, 0.426, 0.7585], ["B", 0.3187, 0.4142, 0.6466], ["N", 0.4574, 0.5218, 0.6339], ["B", 0.5669, 0.9523, 0.7294], ["B", 0.432, 0.1672, 0.7837], ["O", 0.9842, 0.5305, 0.7716], ["O", 0.073, 0.6351, 0.6749], ["Hf", 0.8193, 0.9887, 0.9023], ["N", 0.6954, 0.3696, 0.9647], ["O", 0.233, 0.4901, 0.7815], ["O", 0.685, 0.8139, 0.9657], ["B", 0.4082, 0.8002, 0.8798], ["B", 0.3663, 0.7047, 0.8293], ["B", 0.7889, 0.0618, 0.6553], ["B", 0.6709, 0.5044, 0.6721], ["B", 0.4301, 0.3113, 0.9492], ["O", 0.0153, 0.0528, 0.9647], ["O", 0.2778, 0.6501, 0.6947], ["N", 0.4691, 0.7559, 0.8541], ["Hf", 0.6476, 0.4917, 0.7515], ["B", 0.6234, 0.4096, 0.8071], ["N", 0.1994, 0.2521, 0.7226], ["B", 0.4672, 0.4225, 0.9007], ["B", 0.5599, 0.6594, 0.6503], ["O", 0.1472, 0.1289, 0.675], ["B", 0.4252, 0.0566, 0.894], ["N", 0.2097, 0.8898, 0.96], ["N", 0.356, 0.171, 0.9635], ["O", 0.7321, 0.8463, 0.8634], ["N", 0.7492, 0.9512, 0.6747], ["Hf", 0.2798, 0.5379, 0.9253], ["B", 0.5705, 0.729, 0.7412], ["B", 0.2101, 0.2548, 0.6904], ["B", 0.8312, 0.4514, 0.6441], ["O", 0.937, 0.833, 0.8762], ["N", 0.7871, 0.6447, 0.9626], ["O", 0.8978, 0.6115, 0.9001], ["O", 0.9407, 0.1667, 0.8764], ["B", 0.772, 0.9079, 0.7962], ["N", 0.2569, 0.6364, 0.6403], ["B", 0.1694, 0.4923, 0.8075], ["N", 0.5183, 0.4568, 0.9635], ["B", 0.0722, 0.185, 0.9496], ["N", 0.7079, 0.5517, 0.7942], ["O", 0.6209, 0.0677, 0.8371], ["O", 0.8046, 0.8099, 0.9235], ["B", 0.8615, 0.1599, 0.7686], ["O", 0.3007, 0.3854, 0.6765], ["B", 0.322, 0.9268, 0.644], ["O", 0.6605, 0.6275, 0.6694], ["O", 0.4358, 0.3113, 0.9197], ["B", 0.1543, 0.1003, 0.6455], ["B", 0.5341, 0.0652, 0.8583], ["B", 0.4424, 0.0106, 0.6902], ["O", 0.3197, 0.9326, 0.6734], ["O", 0.7061, 0.359, 0.63], ["O", 0.4378, 0.6679, 0.7554], ["O", 0.3881, 0.7882, 0.8059], ["O", 0.0853, 0.615, 0.7263], ["O", 0.4569, 0.9887, 0.631], ["B", 0.7883, 0.6903, 0.8072], ["B", 0.9879, 0.9102, 0.7765], ["O", 0.5459, 0.314, 0.7828], ["B", 0.3398, 0.3271, 0.7357], ["O", 0.469, 0.3388, 0.7235], ["O", 0.2894, 0.1505, 0.6321], ["O", 0.3295, 0.6517, 0.9629], ["O", 0.9665, 0.1984, 0.7467], ["B", 0.5438, 0.3147, 0.8613], ["N", 0.5088, 0.1766, 0.8724], ["N", 0.8016, 0.202, 0.9623], ["O", 0.8341, 0.2741, 0.7741], ["O", 0.1905, 0.8527, 0.6299], ["O", 0.9543, 0.7712, 0.6863], ["O", 0.3207, 0.1364, 0.7643], ["O", 0.0226, 0.1543, 0.9209], ["O", 0.6077, 0.3556, 0.8336], ["O", 0.5391, 0.0117, 0.9648], ["O", 0.0224, 0.4052, 0.8087], ["B", 0.6117, 0.8133, 0.8446], ["O", 0.5555, 0.3677, 0.6762], ["O", 0.2474, 0.5675, 0.8309], ["O", 0.8557, 0.6956, 0.6283], ["N", 0.813, 0.5137, 0.6708], ["O", 0.8288, 0.5222, 0.734], ["O", 0.648, 0.8319, 0.8151], ["O", 0.0854, 0.8455, 0.9142], ["O", 0.7969, 0.6928, 0.8368], ["B", 0.7926, 0.3277, 0.9513], ["B", 0.1817, 0.0262, 0.766], ["B", 0.823, 0.7877, 0.8582], ["B", 0.0328, 0.2506, 0.897], ["B", 0.3519, 0.5319, 0.7656], ["B", 0.6689, 0.0716, 0.9481], ["O", 0.5195, 0.4177, 0.8737], ["N", 0.9762, 0.5009, 0.6317], ["B", 0.3442, 0.6749, 0.6672], ["B", 0.5912, 0.8765, 0.6809], ["O", 0.1932, 0.3379, 0.6305], ["Hf", 0.8599, 0.8412, 0.6574], ["B", 0.9672, 0.7609, 0.8976], ["O", 0.443, 0.5303, 0.9082], ["O", 0.3226, 0.707, 0.9003], ["N", 0.8522, 0.8326, 0.7912], ["O", 0.5367, 0.0085, 0.7524], ["N", 0.0582, 0.0357, 0.7563], ["B", 0.4933, 0.2754, 0.6984], ["N", 0.8213, 0.1549, 0.6345], ["B", 0.9362, 0.552, 0.9225], ["O", 0.3625, 0.0427, 0.9199], ["N", 0.4365, 0.9458, 0.8774], ["B", 0.6702, 0.4941, 0.9606]]}, "structure_after_r2scan": {"lattice_angstrom": [[9.228, 5.328, 0.0], [-9.228, 5.328, 0.0], [0.0, 0.0, 45.984]], "sites_fractional": [["Si", 0.9922, 0.4954, 0.5944], ["Si", 0.1662, 0.8352, 0.5943], ["Si", 0.0007, 0.999, 0.5951], ["Si", 0.1662, 0.3319, 0.5951], ["Si", 0.3182, 0.6579, 0.5997], ["Si", 0.3238, 0.1623, 0.5962], ["Si", 0.4912, 0.5019, 0.5971], ["Si", 0.6637, 0.8227, 0.5959], ["Si", 0.4931, 0.9987, 0.5958], ["Si", 0.6693, 0.3352, 0.5955], ["Si", 0.8352, 0.6698, 0.594], ["Si", 0.8278, 0.1603, 0.5984], ["C", 0.1617, 0.6642, 0.5827], ["C", 0.331, 0.0013, 0.5811], ["C", 0.1637, 0.1666, 0.5811], ["C", 0.3271, 0.5006, 0.582], ["C", 0.4937, 0.8274, 0.5857], ["C", 0.4958, 0.3322, 0.5853], ["C", 0.6616, 0.6595, 0.5813], ["C", 0.8288, 0.9943, 0.5832], ["C", 0.6629, 0.164, 0.5832], ["C", 0.8307, 0.5002, 0.5807], ["C", 0.0015, 0.8347, 0.5807], ["C", 0.9958, 0.3284, 0.5833], ["Si", 0.1663, 0.666, 0.5414], ["Si", 0.3329, 0.0009, 0.5407], ["Si", 0.1661, 0.1665, 0.5408], ["Si", 0.3322, 0.501, 0.5413], ["Si", 0.4981, 0.8311, 0.5423], ["Si", 0.4992, 0.3332, 0.5422], ["Si", 0.6654, 0.6647, 0.5409], ["Si", 0.8324, 0.9989, 0.5418], ["Si", 0.666, 0.166, 0.5417], ["Si", 0.833, 0.5003, 0.5405], ["Si", 0.0007, 0.8338, 0.5405], ["Si", 0.9991, 0.3318, 0.5417], ["C", 0.1667, 0.5, 0.5276], ["C", 0.3333, 0.8333, 0.5276], ["C", 0.1667, 1.0, 0.5276], ["C", 0.3333, 0.3333, 0.5276], ["C", 0.5, 0.6667, 0.5276], ["C", 0.5, 0.1667, 0.5276], ["C", 0.6667, 0.5, 0.5276], ["C", 0.8333, 0.8333, 0.5276], ["C", 0.6667, 1.0, 0.5276], ["C", 0.8333, 0.3333, 0.5276], ["C", 0.0, 0.6667, 0.5276], ["C", 0.0, 0.1667, 0.5276], ["Si", 0.1667, 0.5, 0.4864], ["Si", 0.3333, 0.8333, 0.4864], ["Si", 0.1667, 1.0, 0.4864], ["Si", 0.3333, 0.3333, 0.4864], ["Si", 0.5, 0.6667, 0.4864], ["Si", 0.5, 0.1667, 0.4864], ["Si", 0.6667, 0.5, 0.4864], ["Si", 0.8333, 0.8333, 0.4864], ["Si", 0.6667, 1.0, 0.4864], ["Si", 0.8333, 0.3333, 0.4864], ["Si", 0.0, 0.6667, 0.4864], ["Si", 0.0, 0.1667, 0.4864], ["C", 0.1667, 0.6667, 0.4727], ["C", 0.3333, 0.0, 0.4727], ["C", 0.1667, 0.1667, 0.4727], ["C", 0.3333, 0.5, 0.4727], ["C", 0.5, 0.8333, 0.4727], ["C", 0.5, 0.3333, 0.4727], ["C", 0.6667, 0.6667, 0.4727], ["C", 0.8333, 0.0, 0.4727], ["C", 0.6667, 0.1667, 0.4727], ["C", 0.8333, 0.5, 0.4727], ["C", 0.0, 0.8333, 0.4727], ["C", 0.0, 0.3333, 0.4727], ["Si", 0.1667, 0.6667, 0.4317], ["Si", 0.3333, 0.0, 0.4317], ["Si", 0.1667, 0.1667, 0.4317], ["Si", 0.3333, 0.5, 0.4317], ["Si", 0.5, 0.8333, 0.4317], ["Si", 0.5, 0.3333, 0.4317], ["Si", 0.6667, 0.6667, 0.4317], ["Si", 0.8333, 0.0, 0.4317], ["Si", 0.6667, 0.1667, 0.4317], ["Si", 0.8333, 0.5, 0.4317], ["Si", 0.0, 0.8333, 0.4317], ["Si", 0.0, 0.3333, 0.4317], ["C", 1.0, 0.5, 0.4181], ["C", 0.1667, 0.8333, 0.4181], ["C", 0.0, 0.0, 0.4181], ["C", 0.1667, 0.3333, 0.4181], ["C", 0.3333, 0.6667, 0.4181], ["C", 0.3333, 0.1667, 0.4181], ["C", 0.5, 0.5, 0.4181], ["C", 0.6667, 0.8333, 0.4181], ["C", 0.5, 1.0, 0.4181], ["C", 0.6667, 0.3333, 0.4181], ["C", 0.8333, 0.6667, 0.4181], ["C", 0.8333, 0.1667, 0.4181], ["Si", 1.0, 0.5, 0.3769], ["Si", 0.1667, 0.8333, 0.3769], ["Si", 0.0, 0.0, 0.3769], ["Si", 0.1667, 0.3333, 0.3769], ["Si", 0.3333, 0.6667, 0.3769], ["Si", 0.3333, 0.1667, 0.3769], ["Si", 0.5, 0.5, 0.3769], ["Si", 0.6667, 0.8333, 0.3769], ["Si", 0.5, 1.0, 0.3769], ["Si", 0.6667, 0.3333, 0.3769], ["Si", 0.8333, 0.6667, 0.3769], ["Si", 0.8333, 0.1667, 0.3769], ["C", 0.1667, 0.6667, 0.3632], ["C", 0.3333, 0.0, 0.3632], ["C", 0.1667, 0.1667, 0.3632], ["C", 0.3333, 0.5, 0.3632], ["C", 0.5, 0.8333, 0.3632], ["C", 0.5, 0.3333, 0.3632], ["C", 0.6667, 0.6667, 0.3632], ["C", 0.8333, 0.0, 0.3632], ["C", 0.6667, 0.1667, 0.3632], ["C", 0.8333, 0.5, 0.3632], ["C", 0.0, 0.8333, 0.3632], ["C", 0.0, 0.3333, 0.3632], ["H", 0.1667, 0.6667, 0.3399], ["H", 0.3333, 0.0, 0.3399], ["H", 0.1667, 0.1667, 0.3399], ["H", 0.3333, 0.5, 0.3399], ["H", 0.5, 0.8333, 0.3399], ["H", 0.5, 0.3333, 0.3399], ["H", 0.6667, 0.6667, 0.3399], ["H", 0.8333, 0.0, 0.3399], ["H", 0.6667, 0.1667, 0.3399], ["H", 0.8333, 0.5, 0.3399], ["H", 0.0, 0.8333, 0.3399], ["H", 0.0, 0.3333, 0.3399], ["Si", 0.0047, 0.5047, 0.0064], ["Si", 0.178, 0.8461, 0.9973], ["Si", 0.0057, 0.0128, 0.9995], ["Si", 0.1737, 0.3352, 0.9972], ["Si", 0.3388, 0.6644, 0.9977], ["Si", 0.3397, 0.1671, 0.001], ["Si", 0.5032, 0.4938, 0.0001], ["Si", 0.6708, 0.8294, 0.0007], ["Si", 0.5103, 0.0017, 0.9997], ["Si", 0.6686, 0.3321, 0.0019], ["Si", 0.8333, 0.6685, 1.0], ["Si", 0.8295, 0.174, 0.9984], ["C", 0.1727, 0.6733, 0.0115], ["C", 0.3411, 0.0013, 0.0136], ["C", 0.1729, 0.1708, 0.0141], ["C", 0.3371, 0.4993, 0.0126], ["C", 0.5029, 0.8313, 0.0128], ["C", 0.503, 0.3317, 0.0155], ["C", 0.6673, 0.6636, 0.015], ["C", 0.8344, 0.0055, 0.0125], ["C", 0.668, 0.1683, 0.0154], ["C", 0.8376, 0.5042, 0.0146], ["C", 0.004, 0.8391, 0.0109], ["C", 0.004, 0.336, 0.0123], ["Si", 0.1683, 0.6687, 0.0546], ["Si", 0.3348, 0.0003, 0.0545], ["Si", 0.1682, 0.1679, 0.0545], ["Si", 0.3345, 0.4994, 0.0539], ["Si", 0.5005, 0.8324, 0.0541], ["Si", 0.4999, 0.3323, 0.0554], ["Si", 0.666, 0.6658, 0.0551], ["Si", 0.833, 0.0013, 0.054], ["Si", 0.6659, 0.1663, 0.0553], ["Si", 0.8336, 0.501, 0.0557], ["Si", 0.0007, 0.8348, 0.0536], ["Si", 0.0004, 0.3329, 0.0547], ["C", 0.1667, 0.5, 0.0683], ["C", 0.3333, 0.8333, 0.0683], ["C", 0.1667, 1.0, 0.0683], ["C", 0.3333, 0.3333, 0.0683], ["C", 0.5, 0.6667, 0.0683], ["C", 0.5, 0.1667, 0.0683], ["C", 0.6667, 0.5, 0.0683], ["C", 0.8333, 0.8333, 0.0683], ["C", 0.6667, 1.0, 0.0683], ["C", 0.8333, 0.3333, 0.0683], ["C", 0.0, 0.6667, 0.0683], ["C", 0.0, 0.1667, 0.0683], ["Si", 0.1667, 0.5, 0.1095], ["Si", 0.3333, 0.8333, 0.1095], ["Si", 0.1667, 1.0, 0.1095], ["Si", 0.3333, 0.3333, 0.1095], ["Si", 0.5, 0.6667, 0.1095], ["Si", 0.5, 0.1667, 0.1095], ["Si", 0.6667, 0.5, 0.1095], ["Si", 0.8333, 0.8333, 0.1095], ["Si", 0.6667, 1.0, 0.1095], ["Si", 0.8333, 0.3333, 0.1095], ["Si", 0.0, 0.6667, 0.1095], ["Si", 0.0, 0.1667, 0.1095], ["C", 0.1667, 0.6667, 0.1232], ["C", 0.3333, 0.0, 0.1232], ["C", 0.1667, 0.1667, 0.1232], ["C", 0.3333, 0.5, 0.1232], ["C", 0.5, 0.8333, 0.1232], ["C", 0.5, 0.3333, 0.1232], ["C", 0.6667, 0.6667, 0.1232], ["C", 0.8333, 0.0, 0.1232], ["C", 0.6667, 0.1667, 0.1232], ["C", 0.8333, 0.5, 0.1232], ["C", 0.0, 0.8333, 0.1232], ["C", 0.0, 0.3333, 0.1232], ["Si", 0.1667, 0.6667, 0.1643], ["Si", 0.3333, 0.0, 0.1643], ["Si", 0.1667, 0.1667, 0.1643], ["Si", 0.3333, 0.5, 0.1643], ["Si", 0.5, 0.8333, 0.1643], ["Si", 0.5, 0.3333, 0.1643], ["Si", 0.6667, 0.6667, 0.1643], ["Si", 0.8333, 0.0, 0.1643], ["Si", 0.6667, 0.1667, 0.1643], ["Si", 0.8333, 0.5, 0.1643], ["Si", 0.0, 0.8333, 0.1643], ["Si", 0.0, 0.3333, 0.1643], ["C", 1.0, 0.5, 0.1778], ["C", 0.1667, 0.8333, 0.1778], ["C", 0.0, 0.0, 0.1778], ["C", 0.1667, 0.3333, 0.1778], ["C", 0.3333, 0.6667, 0.1778], ["C", 0.3333, 0.1667, 0.1778], ["C", 0.5, 0.5, 0.1778], ["C", 0.6667, 0.8333, 0.1778], ["C", 0.5, 1.0, 0.1778], ["C", 0.6667, 0.3333, 0.1778], ["C", 0.8333, 0.6667, 0.1778], ["C", 0.8333, 0.1667, 0.1778], ["Si", 1.0, 0.5, 0.219], ["Si", 0.1667, 0.8333, 0.219], ["Si", 0.0, 0.0, 0.219], ["Si", 0.1667, 0.3333, 0.219], ["Si", 0.3333, 0.6667, 0.219], ["Si", 0.3333, 0.1667, 0.219], ["Si", 0.5, 0.5, 0.219], ["Si", 0.6667, 0.8333, 0.219], ["Si", 0.5, 1.0, 0.219], ["Si", 0.6667, 0.3333, 0.219], ["Si", 0.8333, 0.6667, 0.219], ["Si", 0.8333, 0.1667, 0.219], ["C", 0.1667, 0.6667, 0.2327], ["C", 0.3333, 0.0, 0.2327], ["C", 0.1667, 0.1667, 0.2327], ["C", 0.3333, 0.5, 0.2327], ["C", 0.5, 0.8333, 0.2327], ["C", 0.5, 0.3333, 0.2327], ["C", 0.6667, 0.6667, 0.2327], ["C", 0.8333, 0.0, 0.2327], ["C", 0.6667, 0.1667, 0.2327], ["C", 0.8333, 0.5, 0.2327], ["C", 0.0, 0.8333, 0.2327], ["C", 0.0, 0.3333, 0.2327], ["H", 0.1667, 0.6667, 0.256], ["H", 0.3333, 0.0, 0.256], ["H", 0.1667, 0.1667, 0.256], ["H", 0.3333, 0.5, 0.256], ["H", 0.5, 0.8333, 0.256], ["H", 0.5, 0.3333, 0.256], ["H", 0.6667, 0.6667, 0.256], ["H", 0.8333, 0.0, 0.256], ["H", 0.6667, 0.1667, 0.256], ["H", 0.8333, 0.5, 0.256], ["H", 0.0, 0.8333, 0.256], ["H", 0.0, 0.3333, 0.256], ["Hf", 0.5617, 0.9747, 0.7978], ["N", 0.1672, 0.3244, 0.9601], ["O", 0.6426, 0.6486, 0.7388], ["B", 0.316, 0.0327, 0.9473], ["O", 0.4664, 0.1394, 0.6998], ["N", 0.5015, 0.7343, 0.6683], ["O", 0.0552, 0.6344, 0.9412], ["B", 0.9429, 0.6445, 0.6791], ["N", 0.6861, 0.0198, 0.9211], ["B", 0.1552, 0.6377, 0.7009], ["O", 0.4391, 0.0685, 0.8025], ["B", 0.7579, 0.7555, 0.95], ["B", 0.1222, 0.7849, 0.9381], ["O", 0.8713, 0.4018, 0.9273], ["O", 0.6241, 0.853, 0.7327], ["N", 0.5385, 0.9554, 0.6992], ["B", 0.0721, 0.1518, 0.7423], ["N", 0.7827, 0.0224, 0.7848], ["O", 0.118, 0.3902, 0.9007], ["B", 0.9492, 0.393, 0.7854], ["N", 0.0188, 0.0046, 0.6322], ["B", 0.9711, 0.5529, 0.744], ["B", 0.1097, 0.5907, 0.6471], ["O", 0.116, 0.8858, 0.781], ["O", 0.6719, 0.7826, 0.6305], ["O", 0.3895, 0.4141, 0.7599], ["B", 0.3214, 0.4131, 0.6469], ["N", 0.4604, 0.5214, 0.6342], ["B", 0.5663, 0.9457, 0.7299], ["B", 0.4388, 0.1593, 0.7837], ["O", 0.9945, 0.5216, 0.7714], ["O", 0.0768, 0.634, 0.6755], ["Hf", 0.8216, 0.9843, 0.902], ["N", 0.6998, 0.3681, 0.9647], ["O", 0.2449, 0.4763, 0.7872], ["O", 0.687, 0.812, 0.9659], ["B", 0.4146, 0.7946, 0.8807], ["B", 0.3669, 0.7026, 0.8309], ["B", 0.7896, 0.0627, 0.6558], ["B", 0.6757, 0.5059, 0.6723], ["B", 0.4392, 0.3083, 0.9493], ["O", 0.016, 0.0495, 0.9648], ["O", 0.2833, 0.6509, 0.6948], ["N", 0.4736, 0.749, 0.8548], ["Hf", 0.6532, 0.4851, 0.7519], ["B", 0.631, 0.4018, 0.8072], ["N", 0.2041, 0.2474, 0.7229], ["B", 0.4683, 0.4113, 0.9003], ["B", 0.5635, 0.6592, 0.6505], ["O", 0.1486, 0.1256, 0.6751], ["B", 0.4321, 0.0513, 0.8943], ["N", 0.2122, 0.8858, 0.9601], ["N", 0.3591, 0.1676, 0.9635], ["O", 0.7356, 0.8383, 0.8632], ["N", 0.7522, 0.9529, 0.6752], ["Hf", 0.2786, 0.5312, 0.9255], ["B", 0.5653, 0.7172, 0.7426], ["B", 0.2136, 0.251, 0.6908], ["B", 0.8344, 0.4513, 0.6446], ["O", 0.9421, 0.828, 0.8764], ["N", 0.7895, 0.6433, 0.9629], ["O", 0.9034, 0.6068, 0.8999], ["O", 0.9421, 0.164, 0.8764], ["B", 0.7752, 0.898, 0.7961], ["N", 0.2604, 0.6371, 0.6403], ["B", 0.17, 0.4878, 0.8106], ["N", 0.5225, 0.4543, 0.9635], ["B", 0.0738, 0.1817, 0.9496], ["N", 0.7147, 0.544, 0.7943], ["O", 0.6275, 0.0587, 0.8379], ["O", 0.805, 0.806, 0.9235], ["B", 0.8647, 0.151, 0.7689], ["O", 0.303, 0.3817, 0.6767], ["B", 0.325, 0.9266, 0.6441], ["O", 0.665, 0.6292, 0.6697], ["O", 0.4554, 0.3091, 0.92], ["B", 0.1548, 0.0983, 0.6455], ["B", 0.5412, 0.0587, 0.8591], ["B", 0.4469, 0.0092, 0.6902], ["O", 0.3237, 0.9296, 0.6735], ["O", 0.7091, 0.3589, 0.6303], ["O", 0.4342, 0.6548, 0.7574], ["O", 0.3914, 0.7838, 0.807], ["O", 0.0948, 0.6216, 0.7269], ["O", 0.4597, 0.9913, 0.6311], ["B", 0.7952, 0.6834, 0.8075], ["B", 0.9936, 0.9034, 0.7767], ["O", 0.554, 0.3059, 0.7827], ["B", 0.3441, 0.3228, 0.7361], ["O", 0.4722, 0.3355, 0.7235], ["O", 0.2904, 0.1484, 0.6321], ["O", 0.3311, 0.6471, 0.9632], ["O", 0.9698, 0.1905, 0.7469], ["B", 0.5478, 0.3065, 0.8611], ["N", 0.516, 0.1706, 0.8727], ["N", 0.8029, 0.1972, 0.9621], ["O", 0.8384, 0.2656, 0.7748], ["O", 0.1935, 0.8521, 0.63], ["O", 0.9594, 0.7716, 0.6865], ["O", 0.3275, 0.1269, 0.7642], ["O", 0.0262, 0.151, 0.9208], ["O", 0.6142, 0.3489, 0.8337], ["O", 0.5412, 0.0071, 0.9648], ["O", 0.0231, 0.398, 0.8099], ["B", 0.6149, 0.8039, 0.8445], ["O", 0.5599, 0.37, 0.6762], ["O", 0.239, 0.5724, 0.8336], ["O", 0.8579, 0.6962, 0.6285], ["N", 0.8171, 0.5143, 0.6712], ["O", 0.8382, 0.5232, 0.7348], ["O", 0.6499, 0.8203, 0.8148], ["O", 0.0908, 0.8399, 0.9141], ["O", 0.8027, 0.6865, 0.837], ["B", 0.795, 0.324, 0.9512], ["B", 0.1879, 0.0178, 0.7662], ["B", 0.8275, 0.781, 0.8583], ["B", 0.0329, 0.2477, 0.8973], ["B", 0.354, 0.5193, 0.7685], ["B", 0.6709, 0.0661, 0.9479], ["O", 0.5155, 0.4059, 0.8729], ["N", 0.9795, 0.5024, 0.6321], ["B", 0.3487, 0.6756, 0.6673], ["B", 0.5941, 0.8747, 0.6814], ["O", 0.196, 0.338, 0.6306], ["Hf", 0.8625, 0.8406, 0.658], ["B", 0.9743, 0.7557, 0.8972], ["O", 0.4331, 0.5115, 0.9079], ["O", 0.3261, 0.7013, 0.9009], ["N", 0.8582, 0.8252, 0.7914], ["O", 0.541, 0.0048, 0.7531], ["N", 0.0657, 0.0311, 0.757], ["B", 0.4978, 0.2757, 0.6981], ["N", 0.8217, 0.155, 0.6348], ["B", 0.9404, 0.5467, 0.9224], ["O", 0.3663, 0.0382, 0.9201], ["N", 0.4443, 0.9401, 0.8783], ["B", 0.6746, 0.4927, 0.9603]]}, "definitions": "The barrier for holes is the channel's valence edge less the insulator's, and that for electrons is the insulator's conduction edge less the channel's. By our own rule, the glass's valence edge passes over one filled level for every 20 anions, which in oxides usually puts it 0.2 to 0.7 eV under the highest, and with nitrogen can put it further. Its conduction edge passes over up to as many empty levels that are spread over fewer than ten atoms.", "run_times": ["r²SCAN and HSE06 on the channel's crystal (8 atoms): 8 s on 16 vCPUs (Intel Xeon).", "melt, quench and vibrations of the glass with PET-MAD, 6 runs (134 atoms): 1,932 to 4,497 s each on 4 vCPUs (AMD EPYC, Intel Xeon).", "r²SCAN relaxation of the glass in the DFT code, 6 runs (134 atoms): 381 to 824 s each on 16 vCPUs (AMD EPYC, Intel Xeon).", "levels of the glass in the DFT code, once with HSE06 and twice with dielectric-dependent PBE0, 6 runs (134 atoms): 260 to 467 s each on 16 vCPUs (AMD EPYC).", "melt and quench of the insulator on the channel with PET-MAD, 10 runs (305 atoms): 695 to 1,688 s each on 16 vCPUs (AMD EPYC, Intel Xeon).", "r²SCAN relaxation of the stack in the DFT code, 10 runs (401 atoms): 182 to 498 s each on 16 vCPUs (AMD EPYC, Intel Xeon)."]}